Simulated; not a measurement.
{"formula": "BaNdGaO4", "space_group": "P2_12_12_1", "property": "elastic stiffness", "method": {"name": "r²SCAN, from the stresses under strains of about 1% with the atoms relaxed, at 0 K", "program": "our DFT code", "known_error": "In our tests of r²SCAN on semiconductors and insulators without moments, the bulk modulus was typically 6% from the measured one (167 crystals), and the shear modulus 4%, mostly too high (57)."}, "notes": ["The constants are the independent ones, in Voigt's notation, with x along a and y in the plane of a and b.", "The first three moduli are a polycrystal's, as Hill's means of Reuss's and Voigt's bounds, and they give the sound speeds and the Debye temperature. The hydrostatic bulk modulus is a single crystal's, in the limit of zero pressure. The minimum conductivity is Cahill's estimate of what vibrations alone would carry in the same solid fully disordered, at high temperature, and isn't the crystal's.", "An elastically stable crystal can still have unstable vibrations.", "With 4f held in the core, any softening from those electrons' order or their response to a strain is left out. In our tests on 19 such crystals of trivalent lanthanides, eight of them elements, the bulk modulus was typically 4% from the measured one.", "The remaining notes are on the crystal's structure and ground state.", "Nd is calculated as trivalent, with its 4f electrons held in the core, so their moment and levels are left out. Its PAW file is pslibrary's, regenerated with an added f projector that was set by agreement with VASP.", "The gap in r²SCAN is usually too narrow, but the 4f levels that are left out, above all Pr's and Tb's, can really lie inside a wide gap, and make the real one narrower still."], "structure": {"cell": {"a": 5.861, "b": 7.113, "c": 9.942}, "sites": [["Ba", "4a", 0.0058, 0.0797, 0.4211], ["Nd", "4a", 0.0136, 0.2476, 0.7996], ["Ga", "4a", 0.0134, 0.5347, 0.4172], ["O", "4a", 0.0009, 0.9017, 0.9227], ["O", "4a", 0.1648, 0.7504, 0.4707], ["O", "4a", 0.2436, 0.4469, 0.3036], ["O", "4a", 0.2445, 0.9859, 0.183]], "relaxed_in": "r²SCAN", "starting_structure": "a measured one from the Crystallography Open Database"}, "values": {"bulk_modulus_GPa": 110, "shear_modulus_GPa": 55.1, "young_modulus_GPa": 142, "poisson_ratio": 0.29, "elastically_stable": true, "elastic_constants_GPa": {"C11": 217, "C12": 47.0, "C13": 77.4, "C22": 157, "C23": 85.7, "C33": 219, "C44": 57.0, "C55": 67.8, "C66": 34.3}, "density_g_per_cm3": 6.66, "hydrostatic_bulk_modulus_GPa": 108, "bulk_modulus_bounds_GPa": [108, 113], "shear_modulus_bounds_GPa": [52.7, 57.4], "universal_anisotropy_index": 0.49, "bulk_over_shear_modulus": 2.0, "young_moduli_along_x_y_z_GPa": [188, 122, 159], "linear_compressibilities_along_x_y_z_per_TPa": [3.01, 4.52, 1.73], "longitudinal_sound_speed_km_per_s": 5.25, "transverse_sound_speed_km_per_s": 2.88, "mean_sound_speed_km_per_s": 3.21, "debye_temperature_K": 389, "minimum_lattice_thermal_conductivity_W_per_m_K": 1.0}, "ground_state": {"method": "r²SCAN", "program": "our DFT code", "energy_above_hull_meV_per_atom": 0, "magnetic_order_without_4f_moments": "none"}, "run_times": {"this_property": ["Our DFT code, r²SCAN relaxation in a fixed cell for the elastic constants, 7 runs (28 atoms, 48 k-points): from 33 s (3 steps) to 55 s (5 steps) on 16 vCPUs (AMD EPYC), summing to 5.3 min."]}}